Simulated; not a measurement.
{"subject": "A step of wet etching: the Ta–O bond of TaO(OH)₂–OTaO(OH)₂, attacked in water by water, with no further water molecules", "context": "The cluster is a free molecule that stands for one site of Ta₂O₅, with no lattice to hold it. A metal starts with at most four neighbours here, fewer than it has in many solids, and so may react far more easily than its film. Its levels include its uptake of water, which is taken to be fast, so they aren't like for like with a nonmetal's. It can take up only the case's own few waters, which it shares with any second metal, so it may still have too few. The etchant is met in rinses and every aqueous bath. Clusters and etchants are crossed systematically, so this needn't be a workable etch, and one step's rate isn't a film's etch rate.", "cluster_smiles": "[O]=[Ta]([OH])([OH])[O:2][Ta:1](=[O])([OH])[OH]", "etchant_smiles": "[OH2:3]", "numbered_atoms": "1 is the centre, 2 leaves it, and 3 or an atom like it attacks. Protons on N, O, S and halogens are free to move, so the names are of the starting forms.", "total_charge": 0, "method": {"search": "A learned potential (OrbMol-v2), with a correction for the solvent that we fitted to DFT, searched at random for the complexes, intermediates and saddles, with protons passing directly or by way of the other molecules. It kept only paths on which the named etchant breaks the named bond, though a water may bind the centre too, and which leave the cluster's other bonds whole. So an attack by another of the molecules, on another bond or on a capping group may be faster. It also left out structures with a further bridge to a metal, which can be much lower. Most of that search ran on a quicker network that we taught to copy the potential, which then refined the lowest. A second search tried more of the waters on each metal, and other ways of sharing them and their protons, at the minima and saddles of the likelier paths, and a third did so again at those that then seemed to decide the barrier. DFT converged those that seemed clearly lower, and ωB97M-V chose among them. B3LYP-D4 binds each of a metal's ligands about 10 kJ/mol more weakly than ωB97M-V. That, and its liking for H₃O⁺, were then allowed for in choosing those forms, the paths and the side wells. All structures are closed shells, so no path by way of radicals, or of the solid's own electrons and holes, was searched.", "structures_and_vibrations": "B3LYP-D4 in PySCF, in a C-PCM continuum of water with SMD's radii (but at least 2 Å for metals), then converged the lowest candidates, followed each saddle downhill to both its ends by relaxations in short steps, and gave the vibrations, by differences of its forces. Its basis is def2-SVP on H to F, and def2-TZVP on heavier atoms without the main groups' f functions, with diffuse functions on N, chalcogens and halogens. Every structure, vibration and energy here is from DFT or beyond. ", "energies": "Final energies are single points by PySCF, in the def2-TZVPD basis with density fitting, in SMD's continuum of water at 25 °C, with SMD18's radii for Br and I and at least 2 Å for each metal. Elements past Kr have def2's scalar-relativistic core potentials, and there is no other relativity, no spin–orbit coupling and no counterpoise correction. The second continuum is C-PCM, with 1.2 times the van der Waals radii (1.32 Å for H, and at least 2.4 Å for metals) and no surface tensions. The values in a vacuum are on the same structures. There most ions with two or more negative charges don't bind their last electrons, which only the basis holds in. CCSD(T) is a composite estimate of its basis limit in a vacuum, with ωB97M-V's solvation energy added: Hartree–Fock in quadruple zeta, MP2's correlation extrapolated from triple and quadruple zeta (both by PySCF), and Psi4's DLPNO-CCSD(T) less its local MP2 in triple zeta, with its normal cut-offs, but for a tight one on pairs and looser ones on triples. The bases are jun-cc-pV(n+d)Z for H, B to F and Al to Cl, cc-pwCVnZ for the d block, and aug-cc-pwCVnZ less its highest diffuse shell for the heavier p block, with core potentials from Cu on. The d block's outer cores and the heavier p block's d shells are correlated, and other cores are frozen. On 14 small reactions of ours, the local approximation was 0.014 eV (0.6% of their mean size) from canonical CCSD(T) on average, and at most 0.04 eV (3%), and bound every complex a little too weakly.", "charges_and_bond_orders": "Charges, Wiberg's bond orders (both in intrinsic atomic orbitals) and frontier levels are ωB97M-V's in SMD. Atoms are numbered by their lines in that point's own structure, and angles are in degrees.", "free_energies": "A free energy adds to each method's energy the zero-point and thermal terms of a rigid rotor and harmonic oscillator, with Grimme's free-rotor entropy for soft modes, at 1 mol/L. Each state is the lowest arrangement that was found for it, with no symmetry number or entropy of conformers, so values are for one bond. Changes of conformer and of hydrogen bonds, the moves of protons away from an intermediate's centre or within the reactants' and products' complexes, and a metal's uptake of water are all taken to be fast.", "barriers_and_rates": "The barrier is the largest rise in free energy along the path, from the separate reactants, their complex, or any intermediate that is reached before that rise's top. B3LYP-D4, with estimated thermal terms, judges which minima off the path are so reached. But where such a minimum seemed deep enough to raise the barrier, and its way in lay within about 30 kJ/mol of that top, ωB97M-V at 25 °C settles it for all methods. Every method's barrier is along the path that is lowest by ωB97M-V, which needn't be its own lowest. Rates are Eyring's, with no tunnelling or recrossing. The continuum is that of pure water at 25 °C at every temperature, which is a rough stand-in for a hot or concentrated bath, and its own entropy is counted in the energy. Bringing molecules together costs a gas's entropy here, so a barrier from the separate reactants probably grows too fast with temperature, by roughly 15 kJ/mol in 100 K, and these rates give no reliable activation energy."}, "known_errors": "These calculations missed their check against measurements, in every method. On 31 measured rates of molecules in water, ωB97M-V's barriers are 13 kJ/mol (17%) off on average, which is over a hundredfold in rate. It orders 49 of 53 clearly different pairs of molecules' rates rightly, but its differences are about as far off as the measured ones are large. Against 19 etch rates of Si, Ge and their compounds, each taken as one site's barrier, it's 27 kJ/mol (30%) off, and orders only 16 of 21 clear pairs rightly, so it doesn't predict selectivities. Its 22 activation energies are 30 kJ/mol (51%) too low on average. No molecule tested an oxidation, fluoride's attack on Si, or any bond of Si or Ge but Si–O, and nothing tested HfO₂, ZrO₂, a low-k film or any III–V compound but AlN. For metals, ωB97M-V's barriers are 15 kJ/mol (29%) too low on average for eight exchanges on dissolved Al and Ga. Against nine etch rates of metals' oxides they are 44 (54%) too low, and order only 8 of 14 clear pairs rightly. In our own tests, three new searches in place of the one, with an earlier and less thorough way of following them up, moved 102 barriers by 4 kJ/mol (6%) on average, 13 of them by over 10, and by at most 26. Converging and vibrating the structures again in a triple-zeta basis on every atom moved 21 smaller cases' barriers by 1.2 kJ/mol (1.4%) on average, and by at most 4. The forces leave out the grid's response. Adding it, on a finer grid, moved 34 structures' free energies by 0.3 kJ/mol on average (0.4% of a typical barrier), and by at most 3.", "separate_reactants": {"about": "The zero of every level is the cluster alone at 1 mol/L, and the etchant together with its waters at 55.3 mol/L, each in the continuum. Its metal has taken up no more water there, so the other levels include any that it then binds.", "cluster": {"centre": "Ta6", "centre's_charge": 2.02, "centre's_neighbours": [{"atoms": "Ta6–O5", "group": "O(Ta), which leaves", "length_ang": 1.925, "bond_order": 0.86, "charge": -0.82, "hydrogen_bonds_accepted": 0}, {"atoms": "Ta6–O7", "group": "O", "length_ang": 1.758, "bond_order": 1.72, "charge": -0.82, "hydrogen_bonds_accepted": 0, "angle_from_the_leaving_atom": 108}, {"atoms": "Ta6–O8", "group": "OH", "length_ang": 1.923, "bond_order": 0.92, "charge": -0.82, "hydrogen_bonds_accepted": 0, "angle_from_the_leaving_atom": 110}, {"atoms": "Ta6–O9", "group": "OH", "length_ang": 1.923, "bond_order": 0.91, "charge": -0.82, "hydrogen_bonds_accepted": 0, "angle_from_the_leaving_atom": 110}], "highest_filled_eV": -11.182, "lowest_empty_eV": 0.544}, "etchant_with_its_waters": {"molecules": "H₂O", "highest_filled_eV": -11.678}}, "mechanism": "hydrolysis, in which the metal's uptake of water isn't counted as a step of its own", "lowest_path_found": [{"point": "the reactants' complex", "molecules": "Ta₂H₆O₈", "free_energy_at_25_C_kJ_per_mol": {"ωB97M-V": -13.5, "PBE0-D3(BJ)": -10.0, "r²SCAN-D4": -16.6, "LC-ωPBE-D3(BJ)": -11.6, "ωB97M-V in C-PCM": -22.7}, "energy_without_thermal_terms_by_ωB97M-V_kJ_per_mol": -50.2, "centre": "Ta6", "centre's_charge": 1.96, "centre's_neighbours": [{"atoms": "Ta6–O5", "group": "O(Ta), which leaves", "length_ang": 1.989, "bond_order": 0.71, "charge": -0.83, "hydrogen_bonds_accepted": 0}, {"atoms": "Ta6–O7", "group": "O", "length_ang": 1.759, "bond_order": 1.73, "charge": -0.81, "hydrogen_bonds_accepted": 0, "angle_from_the_leaving_atom": 107}, {"atoms": "Ta6–O8", "group": "OH", "length_ang": 1.947, "bond_order": 0.86, "charge": -0.84, "hydrogen_bonds_accepted": 0, "angle_from_the_leaving_atom": 93}, {"atoms": "Ta6–O9", "group": "OH", "length_ang": 1.957, "bond_order": 0.83, "charge": -0.85, "hydrogen_bonds_accepted": 0, "angle_from_the_leaving_atom": 144}, {"atoms": "Ta6–O10", "group": "OH₂", "length_ang": 2.237, "bond_order": 0.33, "charge": -0.71, "hydrogen_bonds_accepted": 0, "angle_from_the_leaving_atom": 79}]}, {"point": "saddle 1", "what": "Between the two ends of its descents, Ta6–O5 breaks.", "unstable_mode_per_cm": "68i", "that_mode_mostly_changes": ["O5–Ta6"], "free_energy_at_25_C_kJ_per_mol": {"ωB97M-V": 33.8, "PBE0-D3(BJ)": 34.3, "r²SCAN-D4": 29.7, "LC-ωPBE-D3(BJ)": 37.0, "ωB97M-V in C-PCM": 32.1}, "energy_without_thermal_terms_by_ωB97M-V_kJ_per_mol": -3.1, "centre": "Ta6", "centre's_charge": 1.99, "centre's_neighbours": [{"atoms": "Ta6–O5", "group": "O(Ta), which leaves", "length_ang": 3.083, "bond_order": 0.05, "charge": -0.79, "hydrogen_bonds_accepted": 1}, {"atoms": "Ta6–O7", "group": "O", "length_ang": 1.754, "bond_order": 1.77, "charge": -0.78, "hydrogen_bonds_accepted": 0, "angle_from_the_leaving_atom": 166}, {"atoms": "Ta6–O8", "group": "OH", "length_ang": 1.925, "bond_order": 0.9, "charge": -0.82, "hydrogen_bonds_accepted": 0, "angle_from_the_leaving_atom": 77}, {"atoms": "Ta6–O9", "group": "OH", "length_ang": 1.946, "bond_order": 0.83, "charge": -0.81, "hydrogen_bonds_accepted": 1, "angle_from_the_leaving_atom": 82}, {"atoms": "Ta6–O10", "group": "OH", "length_ang": 1.934, "bond_order": 0.89, "charge": -0.84, "hydrogen_bonds_accepted": 0, "angle_from_the_leaving_atom": 62}]}, {"point": "the products' complex", "molecules": "2 TaH₃O₄", "free_energy_at_25_C_kJ_per_mol": {"ωB97M-V": 18.4, "PBE0-D3(BJ)": 13.5, "r²SCAN-D4": 12.5, "LC-ωPBE-D3(BJ)": 18.7, "ωB97M-V in C-PCM": 11.8}, "energy_without_thermal_terms_by_ωB97M-V_kJ_per_mol": -7.7, "centre": "Ta6", "centre's_charge": 2.04, "centre's_neighbours": [{"atoms": "Ta6–O5", "group": "OH(Ta), which leaves", "length_ang": 4.055, "bond_order": 0, "charge": -0.82, "hydrogen_bonds_accepted": 0}, {"atoms": "Ta6–O7", "group": "OH", "length_ang": 1.927, "bond_order": 0.9, "charge": -0.82, "hydrogen_bonds_accepted": 0}, {"atoms": "Ta6–O8", "group": "OH", "length_ang": 1.905, "bond_order": 0.97, "charge": -0.82, "hydrogen_bonds_accepted": 0}, {"atoms": "Ta6–O9", "group": "O", "length_ang": 1.768, "bond_order": 1.63, "charge": -0.79, "hydrogen_bonds_accepted": 1}, {"atoms": "Ta6–O10", "group": "OH", "length_ang": 1.927, "bond_order": 0.9, "charge": -0.83, "hydrogen_bonds_accepted": 0}]}], "barrier": {"at_25_C_kJ_per_mol": {"ωB97M-V": 47.3, "PBE0-D3(BJ)": 44.3, "r²SCAN-D4": 46.3, "LC-ωPBE-D3(BJ)": 48.6, "ωB97M-V in C-PCM": 54.8}, "range_over_the_methods_kJ_per_mol": 10.5, "that_range_as_percent_of_ωB97M-V's_barrier": 22, "by_ωB97M-V_it_runs": "from the reactants' complex to saddle 1", "its_parts_by_ωB97M-V_kJ_per_mol": {"energy_in_a_vacuum": 29.5, "the_continuum": 17.6, "zero_point_energy": -1.8, "thermal_enthalpy": -2.7, "minus_T_times_entropy": 4.7}, "the_same_rise_by_the_structures'_B3LYP-D4_kJ_per_mol": 38.0}, "rates": [{"celsius": 25, "barrier_by_ωB97M-V_kJ_per_mol": 47.3, "log10_of_the_rate_per_second_in_pure_water": {"ωB97M-V": 4.5, "PBE0-D3(BJ)": 5.0, "r²SCAN-D4": 4.7, "LC-ωPBE-D3(BJ)": 4.3, "ωB97M-V in C-PCM": 3.2}}, {"celsius": 80, "barrier_by_ωB97M-V_kJ_per_mol": 48.2, "log10_of_the_rate_per_second_in_pure_water": {"ωB97M-V": 5.7, "PBE0-D3(BJ)": 6.2, "r²SCAN-D4": 5.9, "LC-ωPBE-D3(BJ)": 5.5, "ωB97M-V in C-PCM": 4.6}}, {"celsius": 160, "barrier_by_ωB97M-V_kJ_per_mol": 49.7, "log10_of_the_rate_per_second_in_pure_water": {"ωB97M-V": 7.0, "PBE0-D3(BJ)": 7.1, "r²SCAN-D4": 7.1, "LC-ωPBE-D3(BJ)": 6.7, "ωB97M-V in C-PCM": 6.1}}], "net_reaction": {"about": "That bond's reaction with the neutral reagent, between separate molecules in the continuum with no explicit water, each at 1 mol/L but for water, which is pure. Against eight measured equilibria, ωB97M-V's net reactions are 28 kJ/mol (109%) too favourable for the four in which HF replaces a borate's OH, and 6 (47%) off on average for the rest.", "smiles": "O + [O]=[Ta]([OH])([OH])[O][Ta](=[O])([OH])[OH] >> [O]=[Ta]([OH])([OH])[OH] + [O]=[Ta]([OH])([OH])[OH]", "free_energy_at_25_C_kJ_per_mol": {"ωB97M-V": 5.1, "PBE0-D3(BJ)": 6.6, "r²SCAN-D4": 5.2, "LC-ωPBE-D3(BJ)": 6.6, "CCSD(T)": 13.6, "ωB97M-V in C-PCM": 5.5}, "energy_without_thermal_terms_by_ωB97M-V_kJ_per_mol": 28.0}, "starts_in_the_search": 11417, "series": ["MO(OH)₂–OMO(OH)₂, in which what changes is the element M", "TaO(OH)₂–OTaO(OH)₂ with each etchant"], "structures_ang": {"the separate cluster": ["O -0.142 1.440 -2.378", "Ta -0.532 1.682 -0.681", "O -2.404 2.093 -0.513", "O 0.510 3.146 0.005", "O -0.118 0.062 0.274", "Ta 0.558 -1.716 0.570", "O 1.246 -2.305 -0.937", "O -0.866 -2.887 1.118", "O 1.922 -1.690 1.924", "H -3.028 2.115 -1.255", "H 1.171 3.635 -0.509", "H -1.169 -3.655 0.610", "H 2.852 -1.922 1.772"], "the reactants' complex": ["O -1.798 1.640 -0.151", "Ta -1.624 0.240 -1.227", "O -3.124 -0.951 -1.036", "O -1.453 0.809 -3.059", "O -0.026 -0.582 -0.626", "Ta 1.307 -0.765 0.840", "O 0.500 -1.611 2.154", "O 2.302 -2.164 -0.080", "O 2.893 0.060 1.636", "O 0.550 1.311 1.189", "H -3.818 -0.872 -0.362", "H -1.391 1.732 -3.351", "H 2.009 -3.087 -0.090", "H 3.280 0.879 1.291", "H 0.737 1.777 2.018", "H -0.345 1.583 0.853"], "saddle 1": ["O -0.863 0.379 3.580", "Ta -0.948 0.313 1.657", "O -2.491 1.289 1.040", "O -1.068 -1.511 1.091", "O 0.516 0.991 0.944", "Ta 1.111 -0.295 -1.794", "O 1.771 -0.735 -3.359", "O -0.602 0.540 -2.067", "O 0.899 -1.924 -0.751", "O 2.416 0.923 -1.050", "H -2.440 2.017 0.400", "H -0.396 -1.826 0.436", "H -1.012 0.648 -2.939", "H 1.132 -2.802 -1.091", "H 2.094 1.248 -0.182", "H -0.120 0.745 4.084"], "the products' complex": ["O 3.836 -0.895 0.130", "Ta 2.099 -0.933 -0.701", "O 2.194 -1.921 -2.353", "O 0.914 -1.677 0.380", "O 1.546 0.851 -1.074", "Ta -2.094 0.935 0.710", "O -3.698 0.898 -0.357", "O -1.537 -0.851 1.068", "O -0.800 1.766 -0.162", "O -2.449 1.832 2.378", "H 1.666 -2.713 -2.540", "H 4.024 -1.253 1.012", "H -3.769 1.298 -1.238", "H -0.633 -1.194 0.825", "H -1.980 2.629 2.671", "H 0.683 1.228 -0.747"]}, "run_times": ["search by a learned potential (OrbMol-v2) plus a model of solvation, 4 runs (13 to 16 atoms): 181 to 1,186 s each on 16 vCPUs (AMD EPYC, Intel Xeon).", "convergence of saddles, with the descents to their ends, by B3LYP-D4 in C-PCM water, in PySCF (16 atoms): 520 s on 8 vCPUs (AMD EPYC).", "relaxation of the lowest candidates by B3LYP-D4 in C-PCM water, in PySCF, 4 runs (13 to 16 atoms): 394 to 475 s each on 8 vCPUs (AMD EPYC, Intel Xeon).", "vibrations by B3LYP-D4 in C-PCM water, in PySCF, 4 runs (13 to 16 atoms): 232 to 501 s each on 16 vCPUs (AMD EPYC, Intel Xeon).", "def2-TZVPD single points in PySCF, in four functionals in SMD water, and in ωB97M-V also in C-PCM and a vacuum, 7 runs (3 to 16 atoms): 18 to 773 s each on 4 vCPUs (AMD EPYC).", "search by a learned potential (OrbMol-v2) plus a model of solvation, 2 runs (3 to 8 atoms): 10 to 170 s each on 4 vCPUs (AMD EPYC).", "relaxation of the lowest candidates by B3LYP-D4 in C-PCM water, in PySCF, 2 runs (3 to 8 atoms): 17 to 63 s each on 4 vCPUs (AMD EPYC).", "vibrations by B3LYP-D4 in C-PCM water, in PySCF, 2 runs (3 to 8 atoms): 7 to 147 s each on 4 vCPUs (AMD EPYC)."]}